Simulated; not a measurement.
{"formula": "Sr2NiO4", "space_group": "Fd-3m", "property": "surface energy and work function", "of": {"face": "(1 0 0)", "termination": "half a plane of Sr, with 2 O at 0.12 Å beneath it as cut"}, "method": {"name": "r²SCAN on a slab", "program": "dft", "known_error": "In our r²SCAN tests on four faces of Fe and Ni, work functions were 0.25 to 1.0 eV too low, and Fe's mean surface energy matched measurement; other magnets' are untested."}, "notes": ["The slab was started in the crystal's magnetic order, and no other was tried at the face.", "The surface stress is rough: in our test on one face of a metal, it went from 0.8 to 1.9 N/m with the mesh and the thickness.", "The moments are sizes, for each element's outermost atoms, however deep those lie. Each is within a sphere whose radius is about 0.4 of its atom's shortest bond, so a change in that bond at the face changes the value by that alone.", "The cut leaves half of one plane on each side, and a face that ends in a whole plane can have very different values.", "The cut breaks 22.2 Sr–O (2.50 Å) bonds per nm², for the two new faces together.", "The slab's atoms weren't shaken in DFT, so any distortion that orders the orbitals at the face may have been missed. In our tests with a U on six faces whose ions have a choice of orbitals, shaking lowered two surface energies, by 12 and 23%.", "The slab is bare and stoichiometric. A learned potential (PET-OMat) chose its cut and starting positions, from which r²SCAN relaxed it, with its middle held. A reconstruction may have been missed, and no other thickness was tried.", "The remaining notes are on the crystal's structure and ground state.", "Without a U, r²SCAN can turn an insulating oxide or halide with moments into a metal.", "r²SCAN can give a metal moments that are too large, or that the real one lacks, and can choose the wrong order."], "caution": "Some of these results are doubtful; see the notes after them.", "values": {"surface_energy_J_per_m2": null, "work_function_eV": 4.61, "tensile_surface_stress_averaged_over_directions_N_per_m": 0.4, "outer_atoms_move_out_from_slab_middle_A": {"Sr": -0.53}, "moment_within_spheres_of_topmost_atoms_μB": {"O": 0.55, "Ni": 1.98}, "their_moment_within_spheres_in_the_crystal_μB": {"O": 0.39, "Ni": 2.03}}, "structure": {"origin_choice": 2, "cell": {"a": 9.485}, "sites": [["Sr", "16c", 0, 0, 0], ["Ni", "8b", 0.375, 0.375, 0.375], ["O", "32e", 0.2626, 0.2626, 0.2626]], "relaxed_in": "r²SCAN", "starting_structure": "a calculated one from the Open Quantum Materials Database", "slab": {"atoms": 84, "thickness_A": 14.2, "surface_cell": {"a": 6.71, "b": 13.41, "gamma": 90.0}}}, "ground_state": {"method": "r²SCAN", "program": "dft", "energy_above_hull_meV_per_atom": 452, "magnetic_order": "ferromagnetic"}, "notes_on_the_results": {"notes": ["Relaxed in a learned potential, the crystal would itself distort in this face's cell. That may have lowered the surface energy by up to 0.60 J/m², so it isn't given as a value. The slab's free planes may have distorted too, so its other values are less sure.", "Relaxing moves Sr atoms by up to 2.1 Å, so the values are of a face that has rearranged, and may no longer end as it was cut.", "The atoms of so soft a crystal can stay where the learned potential left them, with forces under the limit, so the outer atoms' moves are unsure.", "In r²SCAN+U (U = 2.4 eV on Ni) the crystal is a metal. Here it's relaxed and cut without the U, which our slabs keep only for closed shells, or for magnets with a clear gap. The slab's d or f electrons may still have settled in other orbitals than the crystal's, which isn't checked directly.", "The remaining notes are on the crystal's structure and ground state.", "Another structure of this formula, one built by analogy with a form of Sr₂FeO₄, in space group I4/mmm, lies 396 meV per atom below the crystal.", "The Ni ions lie on a symmetry axis and, by a rough count from the net moment, may have their d level partly filled. Uniform strains that split it led to no clearly lower state, but no run started from a Jahn–Teller distortion that alternates from ion to ion. So r²SCAN could have missed a gap that needs such a distortion, or an order of the orbitals or charges."]}, "run_times": {"this_property": ["The learned potential PET-OMat, first guess at the structure, which DFT may not use (14 atoms): 10 s on 4 vCPUs (AMD EPYC).", "The learned potential PET-OMat, screening and relaxations of candidate slabs, 5 runs: from 2.4 min (at most 96 atoms, 1 face) to 9.9 min (at most 96 atoms, 7 faces) on 16 vCPUs (AMD EPYC), summing to 23 min.", "r²SCAN relaxation in a fixed cell, 3 runs (spin-polarised, cell with vacuum): from 6.2 min (56 atoms, 36 k-points, 7 steps) to 11 min (70 atoms, 16 k-points, 13 steps) on 16 vCPUs (AMD EPYC), summing to 27 min.", "r²SCAN single point, 6 runs (spin-polarised): from 2.2 min (14 atoms, 930 k-points) to 8.4 min (70 atoms, 30 k-points, cell with vacuum) on 16 vCPUs (AMD EPYC), summing to 26 min.", "Together these used 20 vCPU-hours.", "These runs were for 3 cuts of its faces together."]}}